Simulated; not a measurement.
{"formula": "InTaO4", "space_group": "P2/c", "property": "lattice thermal conductivity", "of": {"temperature_K": 300}, "method": {"name": "the phonons' Boltzmann equation with three-phonon, four-phonon and isotope scattering, and wave-like tunnelling between branches, on forces from r²SCAN", "program": "The DFT code, phono3py 4.13 and FourPhonon 1.3, with our own scripts for the force constants", "known_error": "In our test of r²SCAN near 300 K on 44 crystals that are bonded in three dimensions, it lay typically 13% above single crystals' measured values and 50% above polycrystals', and one in ten was off by a factor of 2."}, "notes": ["The crystal is taken as perfectly ordered, and any mixing of its elements on one kind of site, as in a solid solution, would usually lower the conductivity, and greatly if their masses differ widely.", "The conductivity is a mean over directions, for the perfect lattice as it is at 0 K, whether or not that survives to this temperature.", "The force constants were fitted to the forces in 118 randomly displaced supercells, with Born charges found by perturbation theory with r²SCAN.", "The strongest bonds set the cubic forces' share, which says little of a loosely held atom.", "The carriers' medians are weighted by the heat that each mode carries, and that of the free path needn't be the product of the other two. These medians follow whichever modes still carry the heat, so more scattering can raise them.", "Branches are counted from the lowest at each wavevector.", "The phonons' mesh has 729 wavevectors, and a listed mode's share of the heat is that of all its equivalent wavevectors together. The modes nearest Γ also stand for the longer waves that the mesh misses, so their shares, and those of the lowest frequencies, depend on the mesh.", "Tunnelling between branches is in the conductivity, and is left out of the shares of the heat and of the medians. Tunnelling isn't calculated again for any figure in grains, with one isotope or without four-phonon scattering.", "The grains' walls are taken to scatter every phonon.", "Wavevectors q are in the reciprocal axes of the conventional cell.", "The values leave out spin–orbit coupling.", "The remaining notes are on the crystal's structure and ground state.", "In a wide-gap oxide of Ti, V, Nb, Ta, Mo or W, the gap in r²SCAN is typically 0 to 15% below the measured edge of absorption, by our tests."], "structure": {"cell": {"a": 4.843, "b": 5.799, "c": 5.168, "beta": 91.31}, "sites": [["In", "2e", 0, 0.1772, 0.25], ["Ta", "2f", 0.5, 0.6733, 0.25], ["O", "4g", 0.2404, 0.1202, 0.5994], ["O", "4g", 0.2856, 0.3969, 0.0633]], "relaxed_in": "r²SCAN", "starting_structure": "a measured one from the Crystallography Open Database"}, "values": {"conductivity_W_per_m_K": 13, "conductivity_by_axis_W_per_m_K": {"a": 13, "b": 9.5, "c": 16}, "isotopically_pure_conductivity_W_per_m_K": 13, "conductivity_in_100_nm_grains_W_per_m_K": 7.7, "lattice_thermal_diffusivity_mm2_per_s": 4.9, "isochoric_heat_capacity_MJ_per_m3_K": 2.6, "heat_carriers": {"median_free_path_nm": 49, "median_speed_km_per_s": 2.7, "median_lifetime_ps": 17, "percent_of_heat_capacity_that_carries_half_the_heat": 1.3}, "frequency_below_which_heat_is_carried_cm-1": {"50%": 68, "90%": 204}, "percent_of_heat_by_frequency_cm-1": {"0 to 50": 35, "50 to 100": 35, "100 to 150": 14, "150 to 200": 6, "200 to 250": 3, "250 to 300": 3, "over 300": 5}, "percent_of_heat_by_branch": {"1": 24, "2": 24, "3": 23, "4": 4, "5": 4, "6": 3, "7 to 36": 19}, "modes_that_carry_the_most_heat": [{"branch": 3, "at": "q = (0, 0, 1/9)", "equivalent_wavevectors": 2, "frequency_cm-1": 44, "speed_km_per_s": 6.0, "lifetime_ps": 74, "percent_of_heat": 3.1}, {"branch": 3, "at": "q = (1/9, 0, 0)", "equivalent_wavevectors": 2, "frequency_cm-1": 44, "speed_km_per_s": 5.6, "lifetime_ps": 71, "percent_of_heat": 2.9}, {"branch": 3, "at": "q = (0, 1/9, 0)", "equivalent_wavevectors": 2, "frequency_cm-1": 36, "speed_km_per_s": 5.5, "lifetime_ps": 84, "percent_of_heat": 2.5}, {"branch": 2, "at": "q = (0, 0, 1/9)", "equivalent_wavevectors": 2, "frequency_cm-1": 25, "speed_km_per_s": 3.5, "lifetime_ps": 150, "percent_of_heat": 2.2}, {"branch": 3, "at": "q = (0, 1/9, 1/9)", "equivalent_wavevectors": 4, "frequency_cm-1": 55, "speed_km_per_s": 5.4, "lifetime_ps": 36, "percent_of_heat": 2.1}, {"branch": 2, "at": "q = (1/9, 0, 0)", "equivalent_wavevectors": 2, "frequency_cm-1": 26, "speed_km_per_s": 3.3, "lifetime_ps": 140, "percent_of_heat": 2.0}, {"branch": 1, "at": "q = (1/9, 1/9, 0)", "equivalent_wavevectors": 4, "frequency_cm-1": 26, "speed_km_per_s": 2.5, "lifetime_ps": 150, "percent_of_heat": 2.0}, {"branch": 2, "at": "q = (1/9, 1/9, 0)", "equivalent_wavevectors": 4, "frequency_cm-1": 32, "speed_km_per_s": 3.3, "lifetime_ps": 78, "percent_of_heat": 1.7}], "heat_capacity_weighted_anharmonic_linewidth_percent_of_frequency": 1.4, "cubic_forces_at_classical_thermal_displacements_percent_of_harmonic": 14, "four_phonon_percent_of_heat_carrying_phonons_scattering": 4, "tunnelling_percent_of_conductivity": 3}, "ground_state": {"method": "r²SCAN", "program": "dft", "energy_above_hull_meV_per_atom": 0, "magnetic_order": "none"}, "notes_on_the_results": {"notes": ["The conductivity would be 4% higher without four-phonon scattering, and unchanged in the relaxation-time approximation.", "Our own correction for the longest sound waves, which phono3py's mesh samples poorly, gives 13% of the conductivity.", "A separate calculation of its harmonic spectrum, by frozen waves, found no imaginary mode at its own wavevectors."]}, "run_times": {"this_property": ["Drawing of randomly displaced supercells: 2 s on 4 vCPUs (Intel Xeon).", "r²SCAN single point, 36 runs: from 8 s (48 atoms, 12 k-points) to 46 s (60 atoms, 9 k-points) on 16 vCPUs, summing to 8.2 min.", "r²SCAN single point, 86 runs: from 9 s (36 atoms, 2×2×2 k-mesh) to 67 s (60 atoms, 6 k-points) on 4 vCPUs, summing to 32 min.", "r²SCAN DFPT permittivity and Born charges with their ground state (12 atoms, 72 k-points, 288-point k-mesh for the field's response in a reduced basis): 87 s on 16 vCPUs (Intel Xeon).", "phono3py and FourPhonon, phonon Boltzmann transport with three-phonon scattering and randomly sampled four-phonon processes, after a fit of force constants to given forces (12 atoms, 729 three-phonon q-points): 8.5 min on 16 vCPUs (AMD EPYC).", "Together these used 7.0 vCPU-hours."]}}